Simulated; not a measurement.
{"formula": "BaBiSe2F", "space_group": "P4/nmm", "property": "refractive index and optical absorption", "method": {"name": "r²SCAN with spin–orbit coupling, by independent particles, with the shift that would give HSE06's gap without the coupling, and without excitons, local fields or phonons", "program": "dft", "known_error": "In our tests it missed 15 measured gaps of compounds of Tl, Pb or Bi by 0.4 eV on average, mostly too low, and eight refractive indices were 4% too high."}, "notes": ["Each transition is smeared by 0.1 eV, which limits how well an onset is placed.", "The remaining notes are on the crystal's structure and ground state.", "The ground state's two gaps alone don't show whether spin–orbit coupling has inverted the bands.", "Without spin–orbit coupling, the gap in r²SCAN+rVV10 of a compound of Pb, Bi or Po can be far wider than the real one, as it is in PbTe and Bi₂Te₃.", "With spin–orbit coupling a gap in r²SCAN+rVV10 is usually too narrow, unless the bands are inverted, so it needn't be nearer the real one than the gap without."], "structure": {"origin_choice": 2, "cell": {"a": 4.263, "c": 14.737}, "sites": [["Ba", "2c", 0.25, 0.25, 0.1048], ["Bi", "2c", 0.25, 0.25, 0.6254], ["Se", "2c", 0.25, 0.25, 0.3952], ["Se", "2c", 0.25, 0.25, 0.8023], ["F", "2a", 0.75, 0.25, 0]], "relaxed_in": "r²SCAN+rVV10", "starting_structure": "a calculated one, made by putting other elements into a structure from the Materials Project or the Crystallography Open Database and relaxing it with the learned potential PET-OMat"}, "values": {"refractive_index_at_long_wavelengths": 4.14, "electronic_permittivity": 17.1, "refractive_index_at_589_nm": 2.68, "refractive_index_at_589_nm_by_polarisation": {"across c": 2.92, "along c": 2.84}, "birefringence_at_long_wavelengths": 1.801, "birefringence_at_589_nm": 0.079, "abbe_number": null, "onset_of_direct_absorption_at_1_per_μm_eV": 0.58, "onset_above_band_gap_eV": 0.0, "onset_of_direct_absorption_at_10_per_μm_eV": 1.16, "direct_absorption_at_589_nm_per_μm": 71, "efficiency_of_an_ideal_solar_cell_0.5_μm_thick_by_direct_absorption_percent": 18.1}, "ground_state": {"method": "r²SCAN+rVV10", "program": "dft", "energy_above_hull_meV_per_atom": 26, "magnetic_order": "none"}, "notes_on_the_results": {"notes": ["Every transition is moved up by 0.17 eV, which without the coupling would make the least direct gap 1.05 eV, as in HSE06. The coupling narrows r²SCAN's least direct gap by 0.47 eV, to 0.41 eV, which the shift makes 0.58 eV. It narrows r²SCAN's band gap by 0.47 eV, and the same change turns the 1.05 eV in HSE06 into 0.58 eV.", "Some polarisation reaches 1 per μm at 0.58 eV, and at 1.10 eV all of them do, a spread of 0.52 eV. By axis, it is first reached at 0.58 eV across c and 1.10 eV along c.", "Up to 8 eV, the mean ε₂, smoothed, has peaks of 21 at 1.6 eV, 6.7 at 4.3 eV and 4.7 at 7.3 eV.", "Light of 589 nm lies above the direct gap, so the index there is the real part of a complex one, which we haven't tested and which can change fast with the wavelength. The mean index doesn't rise from 656 nm to 486, where it is 3.83 and 1.62, so it has no Abbe number.", "Sunlight (AM1.5G) offers 63.4 mA/cm² above the band gap of 0.58 eV, of which a film 500 nm thick on a mirror, with no reflection at its front, absorbs 63.2. With only the radiative loss of a perfect absorber with that gap, a film's efficiency would be 18.1%.", "Without the coupling, by the same functional and shift, absorption would reach 1 per μm at 1.05 eV, which is at its band gap of 1.05 eV; the spread between polarisations would be 0.61 eV; at 589 nm the absorption would be 52 per μm and the index 4.47; a film's efficiency would be 31.6%."]}, "run_times": {"this_property": ["r²SCAN single point, 2 runs (10 atoms): 9 s (32 k-points) and 13 s (144 k-points) on 4 vCPUs (AMD EPYC).", "r²SCAN single point with band energies (10 atoms, 100 k-points, bands at 78 k-points): 11 s on 16 vCPUs (AMD EPYC).", "r²SCAN single point with band energies, 5 runs (10 atoms, 100 k-points): from 10 s (bands at 10 k-points) to 14 s (bands at 17 k-points) on 4 vCPUs (AMD EPYC), summing to 62 s.", "HSE06 single point with band energies (10 atoms, 98 k-points, bands at 3 k-points): 46 s on 16 vCPUs (AMD EPYC).", "r²SCAN+SOC single point with band energies (10 atoms, 64 k-points, with a search for the band edges over many further k-points): 25 s on 16 vCPUs (AMD EPYC).", "r²SCAN+SOC ground state and band symmetries (10 atoms, 72 k-points): 61 s on 16 vCPUs (AMD EPYC).", "r²SCAN+SOC single point with independent-particle optics (10 atoms, 243 k-points, 6,561-point k-mesh for the optics, 118 empty bands): 37 min on 32 vCPUs (AMD EPYC).", "r²SCAN single point with independent-particle optics (10 atoms, 243 k-points, 6,561-point k-mesh for the optics, 59 empty bands): 4.3 min on 16 vCPUs (AMD EPYC).", "r²SCAN single point with independent-particle optics (10 atoms, 128 k-points, 59 empty bands): 11 min on 4 vCPUs (AMD EPYC).", "Together these used 22 vCPU-hours."]}}